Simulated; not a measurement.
{"formula": "RbCuFe(PO4)2", "space_group": "P2_1/c", "property": "relaxed structure and formation energy", "method": {"name": "r²SCAN+U (U = 2.5 eV on Fe)", "program": "dft", "known_error": "On oxides and halides with a U in our tests, it missed measured formation enthalpies by 0.03 eV per atom and volumes by 1% on average. Its competing phases and elements may have used any of our builds. Put on one zero, their energies agreed within 0.13 meV per atom in nine of ten, but about one magnetic run in fifty ended in another state."}, "notes": ["A learned potential took the relaxation's first steps, and DFT finished it. No distortion of lower symmetry was looked for, except any that an order of spins or orbitals brings, so the crystal may be unstable against one.", "The hull is built from a list of measured and predicted phases of these elements, in the same method. Most of those were relaxed by a learned potential and then loosely by DFT, which in a few left the potential's cell as it was.", "The energies of the metals with a U, and of O₂, F₂ and Cl₂, each have a shift that is fitted to measured formation enthalpies.", "A label such as P1 counts that element's sites, in the structure's order.", "Our list of phases has no other structure of this formula, so none was compared.", "r²SCAN binds monovalent Cu in oxides too weakly against divalent Cu and the metal, by about 0.1 eV for each Cu atom in our test against measurement. So it makes Cu₂O unstable against CuO and Cu, though the real one is stable.", "Its gap is called direct or indirect in the zone of the magnetic cell, which is twice as large as the crystal's primitive cell and folds its bands.", "r²SCAN+U can choose the wrong magnetic order, or give one to a crystal that really has none."], "caution": "Some of these results are doubtful; see the notes after them.", "values": {"formation_energy_eV_per_atom": -2.177, "energy_above_hull_meV_per_atom": 0, "band_gap_eV": 1.69, "gap_is_direct": false, "least_direct_gap_eV": 1.73, "density_g_per_cm3": 3.95, "volume_Å3_per_atom": 12.78, "magnetic_order": "antiferromagnetic", "kind_of_order_is_decided_in_this_method": true, "net_moment_μB_per_formula_unit": 0.0, "dimensions_of_bonding": 3, "is_polar": false, "nearest_neighbours_Å": {"P–O": 1.51, "Cu–O": 1.92, "Fe–O": 1.95, "Rb–O": 2.89}, "neighbours": {"Rb": "9 O at 2.89 to 3.13 Å [1 more O at 3.52 Å]", "Cu": "5 O at 1.92 to 2.22 Å", "Fe": "6 O at 1.95 to 2.19 Å [FeO₆ octahedron, uneven bonds, angles 85 to 95°]", "P1 and P2": "4 O at 1.51 to 1.57 Å", "O1": "1 P at 1.53 Å, 1 Fe at 1.96 Å (P–O–Fe 143°) and 2 Rb at 2.96 and 3.09 Å", "O2, O3 and O5": "1 P at 1.51 to 1.53 Å, 1 Fe at 1.95 to 2.02 Å (P–O–Fe 141 to 144°) and 1 Rb at 2.89 to 3.13 Å", "O4": "1 P at 1.55 Å, 2 Cu at 1.92 and 2.22 Å and 1 Rb at 3.12 Å", "O6": "1 P at 1.52 Å, 1 Cu at 1.94 Å (P–O–Cu 124°) and 2 Rb at 2.94 and 2.97 Å", "O7": "1 P at 1.57 Å, 1 Cu at 2.02 Å and 1 Fe at 2.09 Å", "O8": "1 P at 1.57 Å, 1 Cu at 1.99 Å, 1 Fe at 2.19 Å and 1 Rb at 3.10 Å"}, "shortest_distances_of_other_pairs_Å": {"Cu–Cu": 3.06, "Rb–Cu": 3.31, "Rb–P": 3.5, "Rb–Rb": 3.53, "Cu–Fe": 3.62}, "lowest_mixture_of_other_formulas": [{"formula": "RbFeP2O7", "space_group": "P2_1/c", "share_of_atoms": 0.846, "formation_energy_eV_per_atom": -2.406, "structure_is_from": "the Materials Project"}, {"formula": "CuO", "space_group": "C2/c", "share_of_atoms": 0.154, "formation_energy_eV_per_atom": -0.845, "structure_is_from": "the Materials Project"}], "energy_above_that_mixture_meV_per_atom": -11}, "measured": ["Measured at an unlisted temperature: a = 8.054 Å, b = 9.906 Å, c = 9.225 Å and β = 116.55° (Badri et al., Acta Crystallographica E, 2013; COD 2238314). The relaxed volume is 0.9% larger. In the measured cell, the relaxed fractional coordinates put every atom within 0.03 Å of its measured place.", "Measured: volume 12.66 Å³/atom (293 K, diffraction)."], "structure": {"cell": {"a": 8.099, "b": 9.92, "c": 9.229, "beta": 116.34}, "sites": [["Rb", "4e", 0.1572, 0.1348, 0.0752], ["Cu", "4e", 0.4246, 0.1194, 0.5575], ["Fe", "4e", 0.229, 0.6239, 0.2455], ["P", "4e", 0.1219, 0.5883, 0.8577], ["P", "4e", 0.4944, 0.1585, 0.8607], ["O", "4e", 0.0311, 0.51, 0.2466], ["O", "4e", 0.1025, 0.71, 0.7496], ["O", "4e", 0.1066, 0.6313, 0.0101], ["O", "4e", 0.312, 0.5214, 0.9025], ["O", "4e", 0.3406, 0.6101, 0.489], ["O", "4e", 0.3569, 0.2377, 0.8983], ["O", "4e", 0.3946, 0.0374, 0.7448], ["O", "4e", 0.4505, 0.7433, 0.7553]], "relaxed_in": "r²SCAN+U (U = 2.5 eV on Fe)", "before_relaxation": {"source": "a measured one from the Crystallography Open Database", "space_group": "P2_1/c", "cell": {"a": 8.054, "b": 9.906, "c": 9.225, "beta": 116.55}, "sites": [["Rb", "4e", 0.1571, 0.1325, 0.0757], ["Cu", "4e", 0.4273, 0.1186, 0.5582], ["Fe", "4e", 0.2286, 0.6239, 0.2448], ["P", "4e", 0.1207, 0.59, 0.8577], ["P", "4e", 0.4934, 0.1586, 0.8613], ["O", "4e", 0.0313, 0.5101, 0.246], ["O", "4e", 0.101, 0.7105, 0.7495], ["O", "4e", 0.1042, 0.6317, 0.01], ["O", "4e", 0.3129, 0.5231, 0.9042], ["O", "4e", 0.3407, 0.6108, 0.4869], ["O", "4e", 0.3565, 0.239, 0.899], ["O", "4e", 0.3938, 0.0378, 0.7455], ["O", "4e", 0.4503, 0.7436, 0.7543]]}}, "notes_on_the_results": {"notes": ["Through its 5 O, Cu shares edges with 1 Cu and 1 P, and corners with 2 Fe and 3 P. Through its 6 O, Fe shares corners with 2 Cu and 6 P. Through its 4 O, P1 shares corners with 2 Cu and 3 Fe. Through its 4 O, P2 shares an edge with 1 Cu, and corners with 1 Cu and 3 Fe. That count leaves out Rb.", "The formation energy is relative to bcc Rb, fcc Cu, Fe's fitted energy, black P (measured enthalpies usually start from red P or else from white P, which lies higher) and O₂'s fitted energy.", "The relaxed crystal is itself among the listed phases, one from the Materials Project, and the Materials Project or the COD lists a sample in its space group.", "Occupations of the d shells' natural orbitals, out of 1 for each spin, with U = 2.5 eV on Fe: Fe, majority 1.00, 0.99 × 4 and minority 0.22, 0.20, 0.10, 0.09, 0.08.", "The crystal has moments on Cu, which has no U, and in our tests on such compounds the gap in r²SCAN+U was typically a third of HSE06's."]}, "run_times": {"relaxation_and_ground_state": ["The learned potential PET-OMat, first guess at the structure, which DFT may not use (52 atoms): 15 s on 4 vCPUs (AMD EPYC).", "r²SCAN+U single point, 29 runs (spin-polarised): from 14 s (52 atoms, 12 k-points, light settings) to 79 s (104 atoms, 36 k-points) on 16 vCPUs (AMD EPYC), summing to 14 min.", "r²SCAN+U single point (52 atoms, 12 k-points, light settings): 26 s on 4 vCPUs (AMD EPYC).", "r²SCAN+U relaxation, 2 runs (spin-polarised, 6 steps): 29 s (52 atoms, 16 k-points) and 69 s (104 atoms, 12 k-points) on 16 vCPUs (AMD EPYC).", "r²SCAN+U single point with band energies, 3 runs (104 atoms, 36 k-points, spin-polarised): from 2.5 min (bands at 10 k-points) to 3.6 min (bands at 37 k-points) on 16 vCPUs (AMD EPYC), summing to 8.9 min.", "Together these used 6.6 vCPU-hours."]}}